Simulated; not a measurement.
{"formula": "NaCeMnWO6", "space_group": "R3m", "property": "refractive index and optical absorption", "method": {"name": "r²SCAN+U by independent particles, moved to HSE06's gap, without excitons, local fields, phonons or spin–orbit coupling", "program": "dft", "known_error": "We have no test on magnets, and in our tests on 54 other crystals with direct gaps over 1.2 eV, it missed the refractive index measured below the gap by 3% on average."}, "notes": ["In a magnet one shift for all transitions is crude, and those within an ion's own shell, which colour many such crystals, are missing. If p, d or f levels of W form a band edge, spin–orbit coupling mixes them, which can brighten a weak or forbidden transition, though not one that parity forbids, and can shrink the spread between polarisations. r²SCAN+U misplaces the f levels of Ce, so the transitions from or to them are unreliable.", "Spin–orbit coupling, which is left out, splits a partly filled f shell, and may change the gap and this spectrum markedly.", "The onsets share the error of HSE06's gap. In our tests on 44 magnetic insulators of 3d metals, HSE06 missed the measured gap, mostly an edge of absorption, by 0.7 eV on average, and was usually too wide.", "The remaining notes are on the crystal's structure and ground state.", "An order of f orbitals can distort a crystal far more here than it really does.", "In our tests on oxides, the gap in r²SCAN with a U missed measured ones by 0.5 eV on average, and was about as often too wide as too narrow.", "r²SCAN+U can choose the wrong magnetic order, or give one to a crystal that really has none."], "caution": "Some of these results are doubtful; see the notes after them.", "values": {"refractive_index_at_long_wavelengths": 2.14, "electronic_permittivity": 4.59, "refractive_index_at_589_nm": 2.24, "refractive_index_at_589_nm_by_polarisation": {"across c": 2.23, "along c": 2.27}, "birefringence_at_long_wavelengths": 0.039, "birefringence_at_589_nm": 0.036, "abbe_number": null, "onset_of_direct_absorption_at_1_per_μm_eV": 2.73, "onset_above_band_gap_eV": 0.51, "onset_of_direct_absorption_at_10_per_μm_eV": 3.37, "direct_absorption_at_589_nm_per_μm": 0, "efficiency_of_an_ideal_solar_cell_0.5_μm_thick_by_direct_absorption_percent": 7.5}, "structure": {"cell": {"a": 5.675, "c": 13.9}, "sites": [["Na", "3a", 0, 0, 0], ["Ce", "3a", 0, 0, 0.4932], ["Mn", "3a", 0, 0, 0.7652], ["W", "3a", 0, 0, 0.267], ["O", "9b", 0.1513, 0.8487, 0.3608], ["O", "9b", 0.1711, 0.8289, 0.865]], "relaxed_in": "r²SCAN+U (U = 1 eV on Ce, 1.7 eV on Mn and 3 eV on W)", "starting_structure": "a calculated one from the Alexandria database"}, "ground_state": {"method": "r²SCAN+U", "program": "dft", "energy_above_hull_meV_per_atom": 98, "magnetic_order": "antiferromagnetic"}, "notes_on_the_results": {"notes": ["Every transition is moved up by 1.11 eV, which makes the least direct gap 2.52 eV, as in HSE06. The band gap in HSE06 is 2.22 eV, and without phonons nothing is absorbed between the two.", "The transition across r²SCAN+U's least direct gap is weak: its Kane energy 2|p|²/m is 0.04 eV, as a mean over polarisations (0.07 across c and 0.00 along c). No transition at that point up to 3.0 eV higher has a mean Kane energy of 1 eV.", "Some polarisation reaches 1 per μm at 2.56 eV, and at 2.79 eV all of them do, a spread of 0.23 eV. By axis, it is first reached at 2.70 eV across c and 2.77 eV along c.", "Up to 10 eV, the mean ε₂, smoothed by 0.1 eV, has peaks of 2.2 at 3.7 eV, 5.6 at 6.7 eV and 4.8 at 9.3 eV.", "The mean index rises by 0.1212 from 656 to 486 nm, for an Abbe number of 10.3, which doesn't count, since the crystal absorbs at or near those wavelengths.", "Sunlight (AM1.5G) offers 10.4 mA/cm² above the band gap of 2.22 eV, of which a film 500 nm thick on a mirror, with no reflection at its front, absorbs 4.3 by direct transitions. With only the radiative loss of a perfect absorber with that gap, a film's efficiency would be 7.5%.", "The order of its spins splits polarisations that the given structure makes alike, so the spread of the onsets is unsure, and the birefringence may owe something to that order.", "The remaining notes are on the crystal's structure and ground state.", "The crystal's relaxation began in space group F-43m with 10 atoms in the primitive cell, and didn't keep that symmetry.", "In rougher runs, whose k-points may differ, another magnetic order lies only 0.1 meV per Ce or Mn atom above the one that is given, and has a gap in r²SCAN+U that is about 0.4 eV wider."]}, "run_times": {"this_property": ["HSE06 single point with band energies, with its SCF unconverged, 2 runs (20 atoms, 36 k-points, bands at 10 k-points, spin-polarised): 2.4 to 3.8 min each on 16 vCPUs (Intel Xeon).", "PBEsol+U single point, 2 runs (20 atoms, 12 k-points, spin-polarised): 34 to 97 s each on 4 vCPUs (Intel Xeon).", "PBEsol+U search for the lowest filling of the orbitals (20 atoms, 12 k-points, spin-polarised, light settings): 2.8 min on 4 vCPUs (Intel Xeon).", "HSE06 single point with band energies (20 atoms, 36 k-points, bands at 10 k-points, spin-polarised): 7.2 min on 16 vCPUs (AMD EPYC).", "r²SCAN+U single point with independent-particle optics, 2 runs (20 atoms, 200 k-points, spin-polarised): 4.0 min (1 k-point for the optics, 70 empty bands) and 37 min (102 empty bands, k·p interpolation between the k-points) on 16 vCPUs (Intel Xeon).", "Together these used 15 vCPU-hours."]}}